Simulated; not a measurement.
{"material": "amorphous La₂O₃", "defect": "Hf in place of La", "method": "These results are calculated by density functional theory, in the hybrid HSE06 unless a key names another functional. The film is modelled by 6 periodic cells, with no surface, which were chosen from 9 for a low energy and a wide gap. First the learned potential PET-MAD-S 1.6 quenched them from the melt at about 400 K/ps, with springs to keep hot anions from pairing. r²SCAN then aged each by keeping whichever of over 100 local disturbances lowered it, and r²SCAN+rVV10 relaxed it to zero stress. Plain r²SCAN then relaxed its atoms once more. Each site is a random La atom of a cell. The film only relaxes about the defect, and isn't melted or annealed with it, so an impurity that was there during growth may be bonded otherwise. Our plane-wave PAW DFT code relaxed each charge at fixed volume and spin, first in r²SCAN (500 eV) from distorted starts and from the neighbouring charges' structures, and then in HSE06 (450 eV) from the best of those, at Γ. Spin–orbit coupling and zero-point motion are left out. Charged cells have Kumagai and Oba's correction, and vertical levels that of Gake et al., both in our own code, with the film's dielectric constants from perturbation theory in r²SCAN, at Γ in one to three of its cells.", "known_error": "In our tests, mostly on vacancies, H and main-group guests in oxides and nitrides, a site's thermodynamic level in HSE06 moved by 0.05 eV in VASP at the same structures (root mean square), by 0.2 in a cell four times as large, and by 0.2 with 60% more starts, which moved a mean of six sites by 0.1. Most hardly moved, and a few by 1 eV or more. Those starts moved HSE06's vertical levels by 0.4 eV, and formation energies in both HSE06 and r²SCAN by 0.2, apart from two sites in Si₃N₄. Where we compared them, HSE06's gaps of such cells lay from about 1.5 eV under measured ones (SiO₂ and AlN) to about 1 over (Nb₂O₅), so whether a level near an edge is in a real film's gap isn't settled.", "check_against_measurements": "In HSE06, eleven vertical levels in amorphous oxides were 0.9 eV from measured absorption, photoemission and detrapping energies (root mean square), which misses our bar of 0.6, though an absorption also has the attraction that these leave out. The error in a change was 1.2 eV, against 2.1 for predicting none. HSE06's thermodynamic levels in two silicate glasses failed against redox potentials in melts: under 80% of pairs were in order, and changes were worse than predicting none. A melt compensates each charge and these cells don't, and the errors follow the defect's charge, by about 1 eV for each unit.", "definitions": "A level is the Fermi level at which two relaxed charges are equal in energy, whatever barrier lies between them. A vertical level keeps the atoms of its first charge, and has no attraction between electron and hole. Each method's edges are its own highest filled and lowest empty levels of the same cell with nothing added. They can be tail states, and they and the film's own traps can lie on the miscoordinated atoms that a fast quench leaves. U is the level at which a charge gains an electron less that at which it loses one. It is given only at sites where every carrier is on or beside the defect, and the spin on the Hf changes in both steps with no bond between anions made or broken, so its mean needn't be the difference of the mean levels. A carrier counts as spread if under about half of it lies in a sphere of 15 atoms' volume. So small a cell can't hold a shallow, hydrogen-like state. A state with no unpaired electron is spin-restricted. Each method has its own state of each charge, which is the lowest that it found, except that one with a spread carrier has to be 0.7 eV lower to count, and one with a carrier trapped elsewhere 0.5 eV. Charges that weren't tried can be lower, as the film itself can trap further carriers. A bond is any contact within 0.45 Å of the covalent radii's sum that no third atom bridges at over 80°. Formation energies have the Fermi level at the method's own valence edge, and exchange atoms with hcp Hf and double hcp La. They leave out what the glass itself gained, where undoing the defect shows a gain. If the Hf held all the change, its formal valence would be the charge plus 3. An atom's spin or share is that in its Voronoi cell.", "charges_tried": ["+1", "0", "−1"], "site": "2 of 6", "place_angstrom": [3.16, 4.82, 1.18], "bonds_of_the_La_that_was_there_in_r2scan": "O at 2.28, O at 2.37, O at 2.43, O at 2.45, O at 2.67, O at 2.70, O at 2.82 Å", "the_host_cells_atoms_by_number_of_bonds_in_r2scan": {"La": {"5": 3, "6": 22, "7": 17}, "O": {"3": 2, "4": 45, "5": 16}}, "structure_before_relaxing_made_from_the_r2scan_host": {"lattice_angstrom": [[12.335, 0.01, 0.877], [-0.002, 11.913, -0.196], [0.878, -0.191, 12.396]], "positions_angstrom": {"La1": [11.72, 5.11, 2.46], "La2": [-0.55, 11.29, 6.89], "La3": [0.9, 1.71, 1.1], "La4": [11.91, 8.24, 10.0], "La5": [2.47, 1.95, 6.88], "La6": [9.35, 4.81, 5.57], "La7": [5.28, 7.83, 4.28], "La8": [2.35, 6.82, 10.93], "La9": [1.89, 8.21, 2.51], "La10": [5.73, 7.85, 12.79], "La11": [8.53, 6.84, 8.87], "La12": [2.26, 8.27, 6.53], "La13": [7.99, 1.18, 5.45], "La14": [11.58, 1.24, 11.37], "La15": [8.39, 9.95, 6.96], "La16": [6.01, 4.24, 5.28], "La17": [12.45, 4.73, 8.74], "La18": [10.78, 10.87, 4.15], "La19": [6.68, 4.96, 1.93], "La20": [8.9, 7.6, 3.57], "La21": [12.09, 2.6, 5.4], "La22": [7.6, 1.67, 12.26], "La23": [9.28, 2.29, 2.24], "La24": [8.81, 10.61, 10.52], "La25": [4.78, 1.64, 3.23], "La26": [5.71, 0.94, 9.25], "La27": [4.99, 11.0, 5.89], "La28": [4.18, 5.23, 8.03], "La29": [11.47, 10.15, 0.89], "La30": [1.86, 11.37, 3.78], "La31": [7.36, 10.86, 2.18], "La32": [6.46, 4.61, 10.71], "La33": [4.02, 11.33, 0.02], "La34": [5.31, 8.68, 8.92], "La35": [8.42, 8.11, 0.33], "La36": [2.36, 10.85, 9.66], "La37": [2.68, 2.66, 10.33], "La38": [10.42, 4.86, 11.69], "La39": [9.26, 2.66, 8.71], "La40": [11.43, 7.8, 6.16], "La41": [2.6, 4.99, 4.57], "O42": [13.7, 0.99, 9.83], "O43": [10.68, 9.62, 11.58], "O44": [9.04, 0.3, 3.48], "O45": [5.75, 0.48, 1.49], "O46": [4.12, 3.51, 6.28], "O47": [9.9, 0.02, 6.37], "O48": [3.83, 12.54, 10.68], "O49": [4.22, 10.81, 8.15], "O50": [10.41, 9.34, 8.23], "O51": [6.82, 8.51, 2.63], "O52": [7.16, 2.91, 3.63], "O53": [9.44, 6.22, 1.58], "O54": [1.07, 9.84, 7.94], "O55": [4.53, 5.93, 11.65], "O56": [6.68, -0.18, 10.95], "O57": [13.6, 3.72, 6.82], "O58": [6.92, 11.98, 7.09], "O59": [12.28, 0.83, 3.84], "O60": [8.77, 4.7, 9.81], "O61": [4.46, 9.42, 14.0], "O62": [2.85, 0.79, 2.04], "O63": [1.49, 7.08, 4.57], "O64": [8.97, 3.46, 13.06], "O65": [13.6, 8.9, 11.7], "O66": [9.36, 6.72, 6.78], "O67": [0.82, 0.82, 5.74], "O68": [2.44, 3.52, 12.39], "O69": [7.61, 9.08, 9.07], "O70": [3.99, 6.8, 2.36], "O71": [4.2, 6.32, 5.82], "O72": [7.81, 3.28, 6.62], "O73": [9.55, 9.46, 2.18], "O74": [2.21, 4.11, 8.59], "O75": [9.97, 7.04, 10.69], "O76": [10.15, 0.45, 9.63], "O77": [0.04, 12.14, -0.8], "O78": [4.74, 3.26, 9.47], "O79": [6.17, 6.3, 8.95], "O80": [8.75, 0.69, 0.34], "O81": [6.63, 6.41, 0.06], "O82": [4.5, 4.07, 3.35], "O83": [7.11, 6.02, 4.21], "O84": [11.06, 3.02, 0.91], "O85": [7.36, 2.37, 10.06], "O86": [0.24, 6.95, 7.19], "O87": [5.2, 3.7, 0.49], "O88": [6.73, 9.67, 0.01], "O89": [1.15, 6.62, 0.94], "O90": [3.41, 9.48, 4.81], "O91": [10.41, 3.51, 3.92], "O92": [3.61, 9.33, -1.38], "O93": [6.29, -0.03, 4.3], "O94": [11.18, 3.22, 10.17], "O95": [3.25, 7.37, 8.6], "O96": [12.62, 5.98, 11.01], "O97": [12.51, -1.95, 6.03], "O98": [9.59, 9.13, 5.15], "O99": [1.11, 3.88, 2.87], "O100": [6.24, 9.04, 6.2], "O101": [10.73, 3.74, 7.1], "O102": [12.7, 9.93, 2.89], "O103": [10.87, 6.38, 4.28], "O104": [3.54, 0.73, 5.07], "Hf105": [3.16, 4.82, 1.18]}}, "gap_in_hse06_ev": 4.82, "gap_in_r2scan_ev": 3.8, "levels": [{"charges": "+1/0", "above_valence_edge_in_hse06_ev": 3.46, "below_conduction_edge_in_hse06_ev": 1.36, "above_valence_edge_in_r2scan_ev": 2.64, "notes_on_hse06": ["Here a carrier lies mainly on the film's atoms beyond the defect's first neighbours at charge 0, in a trap that the film has anyway or that the defect made."]}, {"charges": "0/−1", "above_valence_edge_in_hse06_ev": 4.06, "below_conduction_edge_in_hse06_ev": 0.77, "above_valence_edge_in_r2scan_ev": 3.32, "notes_on_hse06": ["Here a carrier lies mainly on the film's atoms beyond the defect's first neighbours at charge 0 and −1, in a trap that the film has anyway or that the defect made."]}], "states_in_hse06": [{"charge": "+1", "unpaired_electrons": 0, "lowest_of_the_charges_tried_at_fermi_levels": "below 3.46 eV", "formation_energy_in_r2scan_ev": -2.77, "correction_included_in_hse06_ev": 0.12, "bonds_of_the_added_Hf": "O at 2.09, O at 2.10, O at 2.11, O at 2.12, O at 2.12, O at 2.18 Å", "other_minima": [{"uncorrected_energy_over_this_in_hse06_ev": 0.38, "unpaired_electrons": 0}], "unpaired_electrons_tried_in_either_method": [0], "starts": {"HSE06": 2, "r²SCAN": 11}, "largest_force_ev_per_angstrom": 0.022, "relaxed_positions_of_atoms_that_moved_over_0.15_angstrom": {"La1": [11.58, 4.92, 2.04], "La3": [1.11, 1.48, 1.01], "La4": [11.78, 8.34, 9.98], "La6": [9.3, 4.63, 4.98], "La7": [5.78, 7.67, 5.19], "La8": [2.35, 7.45, 11.04], "La9": [0.94, 8.05, 2.54], "La10": [5.53, 8.02, 14.22], "La12": [2.14, 8.41, 6.57], "La13": [8.26, 1.17, 5.51], "La14": [11.8, 1.64, 11.19], "La15": [8.53, 9.85, 7.02], "La16": [5.96, 3.91, 5.83], "La17": [12.84, 4.99, 9.04], "La19": [6.2, 4.87, 2.33], "La20": [9.13, 7.67, 3.01], "La21": [12.19, 2.48, 5.23], "La22": [6.82, 1.99, 12.0], "La23": [9.01, 2.23, 1.98], "La24": [8.86, 11.46, 10.38], "La26": [6.07, 1.32, 8.69], "La28": [4.27, 5.73, 8.43], "La29": [10.67, 10.51, 0.62], "La30": [1.99, 11.22, 3.76], "La31": [7.11, 10.91, 2.33], "La32": [6.27, 5.17, 11.21], "La34": [5.54, 9.31, 9.27], "La35": [7.61, 8.55, -0.45], "La36": [2.28, 11.06, 9.82], "La37": [3.17, 2.88, 10.46], "La38": [9.99, 4.86, 11.78], "La39": [9.38, 2.96, 8.59], "La40": [11.25, 7.5, 6.2], "La41": [2.63, 5.1, 4.43], "O42": [13.98, 1.37, 10.02], "O43": [10.31, 9.75, 11.21], "O44": [9.09, 0.19, 3.31], "O45": [5.84, 0.76, 1.46], "O46": [4.69, 2.53, 7.11], "O47": [9.92, -0.34, 6.33], "O48": [3.45, 12.67, 11.4], "O49": [4.35, 11.23, 8.22], "O50": [10.51, 9.06, 7.94], "O51": [6.27, 8.88, 3.31], "O52": [7.58, 3.1, 3.96], "O53": [9.62, 6.08, 1.41], "O54": [1.07, 10.01, 7.91], "O55": [3.94, 5.48, 11.38], "O56": [6.36, -0.18, 10.86], "O58": [7.17, 11.77, 7.01], "O59": [12.48, 0.47, 3.8], "O60": [8.3, 4.77, 9.95], "O61": [3.57, 9.27, 14.39], "O62": [2.95, 0.57, 2.15], "O64": [8.3, 3.5, 13.1], "O65": [13.19, 9.27, 11.7], "O66": [9.57, 5.91, 6.98], "O68": [2.15, 3.46, 12.41], "O69": [7.87, 9.21, 9.58], "O70": [3.66, 6.13, 2.38], "O71": [4.48, 5.87, 6.13], "O72": [7.5, 2.82, 7.13], "O73": [8.65, 9.37, 1.45], "O74": [2.59, 4.16, 8.57], "O75": [9.86, 6.96, 10.6], "O76": [10.61, 0.63, 9.4], "O77": [-0.23, 12.3, -0.78], "O78": [5.45, 3.09, 10.25], "O79": [6.14, 6.75, 9.45], "O80": [9.02, 0.71, 0.09], "O81": [6.27, 6.68, 0.61], "O82": [4.67, 3.82, 3.95], "O83": [7.26, 6.0, 4.25], "O84": [10.48, 3.39, 0.53], "O85": [8.05, 1.74, 9.98], "O87": [4.45, 3.91, 0.77], "O88": [5.79, 9.74, 0.52], "O89": [1.18, 6.47, 0.85], "O90": [3.82, 9.22, 5.2], "O91": [10.67, 3.31, 3.44], "O92": [3.0, 9.71, -1.46], "O93": [6.29, 0.2, 4.41], "O94": [11.17, 3.69, 10.0], "O95": [3.27, 7.66, 8.59], "O96": [12.96, 6.37, 10.88], "O97": [12.59, -2.19, 5.67], "O98": [9.4, 8.86, 5.07], "O99": [1.62, 4.01, 2.6], "O100": [6.35, 8.91, 6.94], "O101": [10.2, 2.82, 6.27], "O102": [11.3, 9.07, 2.61], "O103": [10.83, 6.25, 4.1], "O104": [3.52, 0.58, 5.12], "Hf105": [2.64, 4.93, 0.99]}}, {"charge": "0", "unpaired_electrons": 1, "carriers": "some trapped elsewhere in the film", "lowest_of_the_charges_tried_at_fermi_levels": "above 3.46 eV and below 4.06 eV", "formation_energy_in_r2scan_ev": -0.13, "bonds_of_the_added_Hf": "O at 2.09, O at 2.09, O at 2.12, O at 2.13, O at 2.13, O at 2.15 Å", "atoms_with_most_spin": [{"atom": "La16", "spin": 0.27, "from_the_added_atom_angstrom": 6.1, "bonds": "O at 2.24, O at 2.27, O at 2.31, O at 2.62, O at 2.86, O at 3.11 Å"}, {"atom": "La28", "spin": 0.14, "from_the_added_atom_angstrom": 5.2, "bonds": "O at 2.20, O at 2.32, O at 2.32, O at 2.44, O at 3.05 Å"}, {"atom": "La11", "spin": 0.13, "from_the_added_atom_angstrom": 7.0, "bonds": "O at 2.29, O at 2.33, O at 2.33, O at 2.43, O at 2.72 Å"}, {"atom": "La7", "spin": 0.12, "from_the_added_atom_angstrom": 6.0, "bonds": "O at 2.22, O at 2.34, O at 2.39, O at 2.43, O at 2.60 Å"}], "unpaired_electrons_tried_in_either_method": [1], "starts": {"HSE06": 3, "r²SCAN": 18}, "largest_force_ev_per_angstrom": 0.014, "relaxed_positions_of_atoms_that_moved_over_0.15_angstrom": {"La1": [11.56, 4.92, 2.07], "La2": [-0.49, 11.22, 6.76], "La3": [1.14, 1.49, 1.02], "La4": [11.77, 8.31, 9.96], "La6": [9.28, 4.63, 5.04], "La7": [5.81, 7.57, 5.27], "La8": [2.36, 7.42, 11.01], "La9": [1.0, 8.08, 2.49], "La10": [5.59, 8.01, 14.34], "La11": [8.4, 6.68, 8.76], "La13": [8.28, 1.14, 5.52], "La14": [11.82, 1.64, 11.22], "La15": [8.55, 9.81, 7.03], "La16": [5.97, 3.9, 5.93], "La17": [12.86, 4.97, 9.02], "La19": [6.21, 4.83, 2.37], "La20": [9.08, 7.65, 3.02], "La21": [12.18, 2.46, 5.24], "La22": [6.82, 1.96, 12.02], "La23": [9.01, 2.22, 2.0], "La24": [8.89, 11.45, 10.38], "La26": [6.08, 1.29, 8.71], "La28": [4.36, 5.75, 8.39], "La29": [10.68, 10.48, 0.62], "La30": [2.03, 11.24, 3.8], "La31": [7.13, 10.9, 2.35], "La32": [6.26, 5.17, 11.28], "La34": [5.56, 9.32, 9.31], "La35": [7.6, 8.53, -0.47], "La36": [2.29, 11.05, 9.83], "La37": [3.2, 2.9, 10.46], "La38": [9.99, 4.86, 11.78], "La39": [9.39, 2.95, 8.6], "La40": [11.29, 7.49, 6.18], "La41": [2.59, 5.11, 4.44], "O42": [14.0, 1.39, 10.02], "O43": [10.32, 9.73, 11.21], "O44": [9.11, 0.18, 3.31], "O45": [5.86, 0.75, 1.5], "O46": [4.68, 2.63, 7.24], "O47": [9.94, -0.38, 6.34], "O48": [3.47, 12.67, 11.43], "O49": [4.38, 11.26, 8.22], "O50": [10.57, 9.08, 7.92], "O51": [6.34, 8.9, 3.42], "O52": [7.54, 3.1, 3.99], "O53": [9.66, 6.1, 1.38], "O54": [1.13, 9.97, 7.9], "O55": [3.93, 5.42, 11.4], "O56": [6.39, -0.23, 10.9], "O58": [7.19, 11.73, 7.02], "O59": [12.5, 0.47, 3.82], "O60": [8.28, 4.73, 9.97], "O61": [3.65, 9.3, 14.36], "O62": [2.98, 0.59, 2.2], "O63": [1.32, 7.05, 4.53], "O64": [8.3, 3.48, 13.12], "O65": [13.2, 9.24, 11.68], "O66": [9.72, 5.84, 7.04], "O68": [2.14, 3.44, 12.4], "O69": [7.91, 9.23, 9.55], "O70": [3.58, 6.15, 2.38], "O71": [4.14, 6.08, 6.1], "O72": [7.5, 2.72, 7.13], "O73": [8.65, 9.35, 1.44], "O74": [2.62, 4.22, 8.6], "O75": [9.83, 6.94, 10.58], "O76": [10.65, 0.61, 9.41], "O77": [-0.21, 12.28, -0.77], "O78": [5.48, 3.05, 10.31], "O79": [6.14, 6.84, 9.66], "O80": [9.05, 0.69, 0.1], "O81": [6.29, 6.67, 0.68], "O82": [4.67, 3.87, 4.02], "O83": [7.33, 6.05, 4.13], "O84": [10.47, 3.38, 0.55], "O85": [8.07, 1.71, 9.99], "O87": [4.44, 3.89, 0.83], "O88": [5.78, 9.7, 0.58], "O89": [1.15, 6.45, 0.83], "O90": [3.82, 9.23, 5.16], "O91": [10.63, 3.3, 3.48], "O92": [2.99, 9.74, -1.45], "O93": [6.31, 0.2, 4.43], "O94": [11.18, 3.67, 10.01], "O95": [3.36, 7.68, 8.65], "O96": [12.96, 6.37, 10.86], "O97": [12.62, -2.17, 5.63], "O98": [9.43, 8.83, 5.08], "O99": [1.57, 3.97, 2.59], "O100": [6.33, 8.9, 6.97], "O101": [10.2, 2.78, 6.29], "O102": [11.35, 9.08, 2.59], "O103": [10.77, 6.21, 4.11], "O104": [3.56, 0.62, 5.17], "Hf105": [2.62, 4.92, 1.0]}}, {"charge": "−1", "unpaired_electrons": 2, "carriers": "some trapped elsewhere in the film", "lowest_of_the_charges_tried_at_fermi_levels": "above 4.06 eV", "formation_energy_in_r2scan_ev": 3.19, "correction_included_in_hse06_ev": 0.0, "bonds_of_the_added_Hf": "O at 2.03, O at 2.08, O at 2.12, O at 2.13, O at 2.15, O at 2.17 Å", "atoms_with_most_spin": [{"atom": "La7", "spin": 0.42, "from_the_added_atom_angstrom": 6.1, "bonds": "O at 2.28, O at 2.33, O at 2.34, O at 2.45 Å"}, {"atom": "La16", "spin": 0.27, "from_the_added_atom_angstrom": 6.1, "bonds": "O at 2.22, O at 2.27, O at 2.34, O at 2.65, O at 2.69 Å"}, {"atom": "La10", "spin": 0.22, "from_the_added_atom_angstrom": 4.1, "bonds": "O at 2.33, O at 2.34, O at 2.38, O at 2.40, O at 2.58 Å"}, {"atom": "La11", "spin": 0.15, "from_the_added_atom_angstrom": 7.0, "bonds": "O at 2.29, O at 2.32, O at 2.34, O at 2.42, O at 2.73 Å"}], "unpaired_electrons_tried_in_either_method": [0, 2], "starts": {"HSE06": 2, "r²SCAN": 19}, "largest_force_ev_per_angstrom": 0.036, "relaxed_positions_of_atoms_that_moved_over_0.15_angstrom": {"La1": [11.58, 4.83, 2.02], "La2": [-0.51, 11.2, 6.74], "La3": [1.13, 1.44, 1.01], "La4": [11.72, 8.3, 9.97], "La6": [9.36, 4.63, 5.04], "La7": [6.13, 7.42, 5.26], "La8": [2.31, 7.38, 10.98], "La9": [1.03, 7.95, 2.47], "La10": [5.55, 7.98, 14.5], "La11": [8.4, 6.65, 8.77], "La13": [8.31, 1.15, 5.52], "La14": [11.81, 1.61, 11.19], "La15": [8.51, 9.8, 7.02], "La16": [5.96, 3.84, 5.94], "La17": [12.84, 4.97, 8.97], "La19": [6.33, 4.85, 2.4], "La20": [9.3, 7.63, 2.96], "La21": [12.24, 2.47, 5.22], "La22": [6.82, 1.94, 12.0], "La23": [9.01, 2.2, 1.98], "La24": [8.86, 11.41, 10.36], "La26": [6.05, 1.23, 8.7], "La28": [4.38, 5.71, 8.4], "La29": [10.63, 10.49, 0.62], "La30": [2.03, 11.19, 3.85], "La31": [7.08, 10.91, 2.4], "La32": [6.25, 5.16, 11.31], "La33": [3.97, 11.17, 0.12], "La34": [5.5, 9.3, 9.25], "La35": [7.51, 8.53, -0.43], "La36": [2.26, 11.03, 9.85], "La37": [3.19, 2.87, 10.43], "La38": [10.01, 4.84, 11.74], "La39": [9.38, 2.91, 8.6], "La40": [11.3, 7.52, 6.2], "La41": [2.69, 5.18, 4.4], "O42": [13.99, 1.37, 10.01], "O43": [10.26, 9.7, 11.24], "O44": [9.1, 0.16, 3.29], "O45": [5.85, 0.75, 1.49], "O46": [4.67, 2.68, 7.32], "O47": [9.92, -0.4, 6.33], "O48": [3.46, 12.64, 11.41], "O49": [4.39, 11.25, 8.18], "O50": [10.52, 9.08, 7.95], "O51": [6.08, 9.21, 3.75], "O52": [7.61, 3.17, 3.98], "O53": [9.69, 6.03, 1.35], "O55": [3.91, 5.39, 11.35], "O56": [6.38, -0.26, 10.91], "O58": [7.19, 11.73, 6.99], "O59": [12.45, 0.48, 3.81], "O60": [8.27, 4.7, 9.97], "O61": [3.59, 9.25, 14.37], "O62": [2.96, 0.54, 2.17], "O64": [8.32, 3.47, 13.08], "O65": [13.15, 9.22, 11.7], "O66": [9.77, 5.84, 7.07], "O68": [2.11, 3.39, 12.37], "O69": [7.86, 9.22, 9.52], "O70": [3.2, 6.31, 2.28], "O71": [4.34, 5.99, 6.12], "O72": [7.49, 2.68, 7.14], "O73": [8.59, 9.32, 1.47], "O74": [2.58, 4.23, 8.61], "O75": [9.76, 6.94, 10.62], "O76": [10.62, 0.6, 9.4], "O77": [-0.22, 12.25, -0.79], "O78": [5.47, 3.02, 10.34], "O79": [6.15, 6.79, 9.66], "O80": [9.04, 0.67, 0.08], "O81": [6.24, 6.68, 0.71], "O82": [4.73, 3.91, 3.95], "O83": [7.61, 6.1, 4.05], "O84": [10.46, 3.32, 0.52], "O85": [8.05, 1.67, 9.98], "O87": [4.42, 3.97, 0.87], "O88": [5.76, 9.69, 0.7], "O89": [1.01, 6.41, 0.71], "O90": [3.34, 9.65, 5.15], "O91": [10.64, 3.25, 3.47], "O92": [2.95, 9.73, -1.46], "O93": [6.3, 0.34, 4.41], "O94": [11.18, 3.65, 9.98], "O95": [3.37, 7.66, 8.65], "O96": [12.89, 6.35, 10.83], "O97": [12.51, -2.16, 5.71], "O98": [9.38, 8.79, 5.09], "O99": [1.59, 3.93, 2.58], "O100": [6.2, 8.95, 6.95], "O101": [10.24, 2.76, 6.31], "O102": [11.34, 9.06, 2.58], "O103": [10.92, 6.21, 4.09], "Hf105": [2.57, 4.91, 0.95]}}]}